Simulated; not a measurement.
{"series": "Capture at the (0/-1) level of C_N in β-Si₃N₄, alone and with a neighbouring defect", "what_changes": "the neighbour", "about": "These values are gathered from the members' own records, and the series may have further members that aren't given here. A pair of members is compared in the methods that have both. The methods disagree on it if two put it in opposite orders, each by more than any stated margin, and it's otherwise too close to tell if one is within that margin. Signs are counted likewise. A percentage is null where the mean size is within the margin. Agreement between methods doesn't show that they're right.", "quantities": [{"quantity": "the level above the valence band, in eV", "methods_and_checks": ["DFT, in supercells of 120 to 224 sites, with the screened hybrid HSE06, r²SCAN with 1/ε∞ of exact exchange (DD-r²SCAN), the middle-range hybrid HISS and plain r²SCAN. Each has its own band edges and its own curves, along the line between the two charges' minima. A small v is a vacancy. HSE06's levels passed their lab check, missing 55 measured ones, mostly in Si, Ge and GaN, by 0.13 eV on average (10% of the gap), while HISS's and r²SCAN's failed it. HSE06's differences within a host missed by 0.14 eV, nearly their own mean size, its only three in oxides were about 0.4 eV too shallow, and no gate oxide or silicon nitride was checked."], "members": [{"member": "C_N–v_N", "note": "It lies on site 1 of N's 2 kinds (3 Si at a mean 1.73 Å in the crystal) and site 2 of N's 2 kinds (3 Si at a mean 1.74 Å in the crystal). Its own record has further notes.", "HSE06": 3.52, "DD-r²SCAN": 4.06, "HISS": 4.12, "r²SCAN": 2.85}, {"member": "B_Si–C_N", "note": "It lies on site 1 of N's 2 kinds (3 Si at a mean 1.73 Å in the crystal). Its own record has further notes.", "HSE06": 1.68, "DD-r²SCAN": 1.95, "HISS": 1.97, "r²SCAN": 0.9}, {"member": "C_N–C_N", "note": "It lies on site 1 of N's 2 kinds (3 Si at a mean 1.73 Å in the crystal) and site 1 of N's 2 kinds (3 Si at a mean 1.73 Å in the crystal). -1 is never the stable charge. Its own record has further notes.", "HSE06": 3.94, "DD-r²SCAN": 4.33, "HISS": 4.44, "r²SCAN": 3.08}, {"member": "C_N–O_i", "note": "It lies on site 2 of N's 2 kinds (3 Si at a mean 1.74 Å in the crystal).", "HSE06": 1.42, "DD-r²SCAN": 2.05, "HISS": 1.93, "r²SCAN": 0.84}, {"member": "C_N–Mg_Si", "note": "It lies on site 1 of N's 2 kinds (3 Si at a mean 1.73 Å in the crystal).", "HSE06": 1.59, "DD-r²SCAN": 2.21, "HISS": 2.12, "r²SCAN": 1.06}, {"member": "Al_Si–C_N", "note": "It lies on site 1 of N's 2 kinds (3 Si at a mean 1.73 Å in the crystal). Its own record has further notes.", "HSE06": 1.94, "DD-r²SCAN": 2.18, "HISS": 2.23, "r²SCAN": 1.12}, {"member": "C_N–Si_N", "note": "It lies on site 1 of N's 2 kinds (3 Si at a mean 1.73 Å in the crystal) and site 1 of N's 2 kinds (3 Si at a mean 1.73 Å in the crystal). -1 is never the stable charge.", "HSE06": 5.48, "DD-r²SCAN": 6.13, "HISS": 6.19, "r²SCAN": 4.81}, {"member": "C_N–P_Si", "note": "It lies on site 2 of N's 2 kinds (3 Si at a mean 1.74 Å in the crystal). -1 is never the stable charge.", "HSE06": 5.39, "DD-r²SCAN": 5.96, "HISS": 6.06, "r²SCAN": 4.67}, {"member": "C_N–Ti_Si", "note": "It lies on site 2 of N's 2 kinds (3 Si at a mean 1.74 Å in the crystal). Its own record has further notes.", "HSE06": 1.61, "DD-r²SCAN": 2.22, "HISS": 2.16, "r²SCAN": 1.05}, {"member": "C_N–Hf_Si", "note": "It lies on site 2 of N's 2 kinds (3 Si at a mean 1.74 Å in the crystal). Its own record has further notes.", "HSE06": 1.79, "DD-r²SCAN": 2.41, "HISS": 2.36, "r²SCAN": 1.21}], "agreement": {"margin": 0.03, "all methods": {"on_each_member's_sign": {"agree": 10, "disagree": 0}, "on_each_pair's_order": {"agree": 38, "disagree": 5, "too_close_to_tell": 2}}, "DD-r²SCAN against HSE06": {"on_each_member's_sign": {"agree": 10, "disagree": 0}, "on_each_pair's_order": {"agree": 38, "disagree": 5, "too_close_to_tell": 2}, "mean_difference": 0.514, "mean_absolute_difference_as_percent_of_the_mean_size": 18.1, "mean_absolute_difference_in_changes_between_members_as_percent_of_their_mean_size": 9.5}, "HISS against HSE06": {"on_each_member's_sign": {"agree": 10, "disagree": 0}, "on_each_pair's_order": {"agree": 41, "disagree": 3, "too_close_to_tell": 1}, "mean_difference": 0.522, "mean_absolute_difference_as_percent_of_the_mean_size": 18.4, "mean_absolute_difference_in_changes_between_members_as_percent_of_their_mean_size": 8.9}, "r²SCAN against HSE06": {"on_each_member's_sign": {"agree": 10, "disagree": 0}, "on_each_pair's_order": {"agree": 41, "disagree": 3, "too_close_to_tell": 1}, "mean_difference": -0.677, "mean_absolute_difference_as_percent_of_the_mean_size": 23.9, "mean_absolute_difference_in_changes_between_members_as_percent_of_their_mean_size": 7.7}}}, {"quantity": "the mean of the two charges' relaxation energies, in eV", "methods_and_checks": ["DFT, in supercells of 120 to 224 sites, with the screened hybrid HSE06, r²SCAN with 1/ε∞ of exact exchange (DD-r²SCAN), the middle-range hybrid HISS and plain r²SCAN. Each has its own band edges and its own curves, along the line between the two charges' minima. A small v is a vacancy. These missed their lab check: 20 in HSE06, mostly in GaN, were too large by 0.17 eV on average (53% of their mean), as an offset and not a factor, though changes within a host were good to 28%."], "members": [{"member": "C_N–v_N", "note": "It lies on site 1 of N's 2 kinds (3 Si at a mean 1.73 Å in the crystal) and site 2 of N's 2 kinds (3 Si at a mean 1.74 Å in the crystal). Its own record has further notes.", "HSE06": 1.37, "DD-r²SCAN": 1.45, "HISS": 1.52, "r²SCAN": 1.28}, {"member": "B_Si–C_N", "note": "It lies on site 1 of N's 2 kinds (3 Si at a mean 1.73 Å in the crystal). Its own record has further notes.", "HSE06": 2.17, "DD-r²SCAN": 2.18, "HISS": 2.39, "r²SCAN": 1.77}, {"member": "C_N–C_N", "note": "It lies on site 1 of N's 2 kinds (3 Si at a mean 1.73 Å in the crystal) and site 1 of N's 2 kinds (3 Si at a mean 1.73 Å in the crystal). -1 is never the stable charge. Its own record has further notes.", "HSE06": 2.17, "DD-r²SCAN": 2.3, "HISS": 2.39, "r²SCAN": 2.07}, {"member": "C_N–O_i", "note": "It lies on site 2 of N's 2 kinds (3 Si at a mean 1.74 Å in the crystal). r²SCAN's rests on an extended curve.", "HSE06": 1.13, "DD-r²SCAN": 1.22, "HISS": 1.26, "r²SCAN": 0.95}, {"member": "C_N–Mg_Si", "note": "It lies on site 1 of N's 2 kinds (3 Si at a mean 1.73 Å in the crystal).", "HSE06": 0.87, "DD-r²SCAN": 0.95, "HISS": 0.98, "r²SCAN": 0.81}, {"member": "Al_Si–C_N", "note": "It lies on site 1 of N's 2 kinds (3 Si at a mean 1.73 Å in the crystal). Its own record has further notes.", "HSE06": 2.33, "DD-r²SCAN": 2.43, "HISS": 2.58, "r²SCAN": 2.1}, {"member": "C_N–Si_N", "note": "It lies on site 1 of N's 2 kinds (3 Si at a mean 1.73 Å in the crystal) and site 1 of N's 2 kinds (3 Si at a mean 1.73 Å in the crystal). -1 is never the stable charge. HSE06's and r²SCAN's rest on an extended curve.", "DD-r²SCAN": 0.84, "HISS": 0.83, "r²SCAN": 0.75}, {"member": "C_N–P_Si", "note": "It lies on site 2 of N's 2 kinds (3 Si at a mean 1.74 Å in the crystal). -1 is never the stable charge. HSE06's, DD-r²SCAN's, HISS's and r²SCAN's rest on an extended curve.", "HSE06": 1.57, "DD-r²SCAN": 1.59, "HISS": 1.79, "r²SCAN": 1.5}, {"member": "C_N–Ti_Si", "note": "It lies on site 2 of N's 2 kinds (3 Si at a mean 1.74 Å in the crystal). Its own record has further notes.", "HSE06": 0.8, "DD-r²SCAN": 0.84, "HISS": 0.87, "r²SCAN": 0.71}, {"member": "C_N–Hf_Si", "note": "It lies on site 2 of N's 2 kinds (3 Si at a mean 1.74 Å in the crystal). Its own record has further notes.", "HSE06": 0.78, "DD-r²SCAN": 0.82, "HISS": 0.85, "r²SCAN": 0.72}]}, {"quantity": "the classical barrier to capturing an electron, in eV, where the level is in the gap and the curves give one under 2.5", "methods_and_checks": ["DFT, in supercells of 120 to 224 sites, with the screened hybrid HSE06, r²SCAN with 1/ε∞ of exact exchange (DD-r²SCAN), the middle-range hybrid HISS and plain r²SCAN. Each has its own band edges and its own curves, along the line between the two charges' minima. A small v is a vacancy. These missed their lab check: half of 16 in HSE06 were 0.12 to 2.3 eV where the measured activation energy is under 0.09, so a high one doesn't show that the real capture is slow."], "members": [{"member": "C_N–v_N", "note": "It lies on site 1 of N's 2 kinds (3 Si at a mean 1.73 Å in the crystal) and site 2 of N's 2 kinds (3 Si at a mean 1.74 Å in the crystal). Its own record has further notes. HSE06's, DD-r²SCAN's, HISS's and r²SCAN's rest on an extended curve.", "HSE06": 0.09, "r²SCAN": 0.08}, {"member": "B_Si–C_N", "note": "It lies on site 1 of N's 2 kinds (3 Si at a mean 1.73 Å in the crystal). Its own record has further notes. HSE06's, DD-r²SCAN's, HISS's and r²SCAN's rest on an extended curve.", "HSE06": 0.04, "HISS": 0.05, "r²SCAN": 0.05}, {"member": "C_N–C_N", "note": "It lies on site 1 of N's 2 kinds (3 Si at a mean 1.73 Å in the crystal) and site 1 of N's 2 kinds (3 Si at a mean 1.73 Å in the crystal). -1 is never the stable charge. Its own record has further notes. HSE06's, DD-r²SCAN's, HISS's and r²SCAN's rest on an extended curve.", "HSE06": 0.06, "DD-r²SCAN": 0.0, "HISS": 0.04, "r²SCAN": 0.04}, {"member": "C_N–O_i", "note": "It lies on site 2 of N's 2 kinds (3 Si at a mean 1.74 Å in the crystal). HSE06's is over 2.5."}, {"member": "C_N–Mg_Si", "note": "It lies on site 1 of N's 2 kinds (3 Si at a mean 1.73 Å in the crystal). HSE06's is over 2.5."}, {"member": "Al_Si–C_N", "note": "It lies on site 1 of N's 2 kinds (3 Si at a mean 1.73 Å in the crystal). Its own record has further notes. r²SCAN's rests on an extended curve.", "HSE06": 0.06, "HISS": 0.08, "r²SCAN": 0.05}, {"member": "C_N–Si_N", "note": "It lies on site 1 of N's 2 kinds (3 Si at a mean 1.73 Å in the crystal) and site 1 of N's 2 kinds (3 Si at a mean 1.73 Å in the crystal). -1 is never the stable charge. DD-r²SCAN's rests on an extended curve.", "HSE06": 0.07, "DD-r²SCAN": 0.0, "HISS": 0.04}, {"member": "C_N–P_Si", "note": "It lies on site 2 of N's 2 kinds (3 Si at a mean 1.74 Å in the crystal). -1 is never the stable charge. HSE06's, DD-r²SCAN's, HISS's and r²SCAN's rest on an extended curve.", "DD-r²SCAN": 0.02}, {"member": "C_N–Ti_Si", "note": "It lies on site 2 of N's 2 kinds (3 Si at a mean 1.74 Å in the crystal). Its own record has further notes. HSE06's is over 2.5."}, {"member": "C_N–Hf_Si", "note": "It lies on site 2 of N's 2 kinds (3 Si at a mean 1.74 Å in the crystal). Its own record has further notes. HSE06's is over 2.5."}]}, {"quantity": "the classical barrier to capturing a hole, in eV, where the level is in the gap and the curves give one under 2.5", "methods_and_checks": ["DFT, in supercells of 120 to 224 sites, with the screened hybrid HSE06, r²SCAN with 1/ε∞ of exact exchange (DD-r²SCAN), the middle-range hybrid HISS and plain r²SCAN. Each has its own band edges and its own curves, along the line between the two charges' minima. A small v is a vacancy. These missed their lab check: half of 16 in HSE06 were 0.12 to 2.3 eV where the measured activation energy is under 0.09, so a high one doesn't show that the real capture is slow."], "members": [{"member": "C_N–v_N", "note": "It lies on site 1 of N's 2 kinds (3 Si at a mean 1.73 Å in the crystal) and site 2 of N's 2 kinds (3 Si at a mean 1.74 Å in the crystal). Its own record has further notes. HSE06's is over 2.5."}, {"member": "B_Si–C_N", "note": "It lies on site 1 of N's 2 kinds (3 Si at a mean 1.73 Å in the crystal). Its own record has further notes. HSE06's is not found, as the level stops moving."}, {"member": "C_N–C_N", "note": "It lies on site 1 of N's 2 kinds (3 Si at a mean 1.73 Å in the crystal) and site 1 of N's 2 kinds (3 Si at a mean 1.73 Å in the crystal). -1 is never the stable charge. Its own record has further notes. HSE06's is not found, as the level stops moving."}, {"member": "C_N–O_i", "note": "It lies on site 2 of N's 2 kinds (3 Si at a mean 1.74 Å in the crystal). HSE06's, DD-r²SCAN's, HISS's and r²SCAN's rest on an extended curve.", "HSE06": 0.02, "HISS": 0.08, "r²SCAN": 0.0}, {"member": "C_N–Mg_Si", "note": "It lies on site 1 of N's 2 kinds (3 Si at a mean 1.73 Å in the crystal). HSE06's, DD-r²SCAN's, HISS's and r²SCAN's rest on an extended curve.", "r²SCAN": 0.04}, {"member": "Al_Si–C_N", "note": "It lies on site 1 of N's 2 kinds (3 Si at a mean 1.73 Å in the crystal). Its own record has further notes. HSE06's is not found, as the level stops moving.", "r²SCAN": 0.04}, {"member": "C_N–Si_N", "note": "It lies on site 1 of N's 2 kinds (3 Si at a mean 1.73 Å in the crystal) and site 1 of N's 2 kinds (3 Si at a mean 1.73 Å in the crystal). -1 is never the stable charge. HSE06's is over 2.5."}, {"member": "C_N–P_Si", "note": "It lies on site 2 of N's 2 kinds (3 Si at a mean 1.74 Å in the crystal). -1 is never the stable charge. HSE06's is over 2.5."}, {"member": "C_N–Ti_Si", "note": "It lies on site 2 of N's 2 kinds (3 Si at a mean 1.74 Å in the crystal). Its own record has further notes. HSE06's, DD-r²SCAN's and r²SCAN's rest on an extended curve.", "r²SCAN": 0.07}, {"member": "C_N–Hf_Si", "note": "It lies on site 2 of N's 2 kinds (3 Si at a mean 1.74 Å in the crystal). Its own record has further notes. HSE06's and r²SCAN's rest on an extended curve."}]}]}